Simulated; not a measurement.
{"formula": "Ti2AgAu", "space_group": "P4mm", "property": "electric field gradients and quadrupole couplings", "method": {"name": "r²SCAN", "program": "dft", "known_error": "These runs use's own PAW data, which differ from the ground state's."}, "notes": ["The gradients are for atoms at rest. Vzz is the tensor's principal value of largest size. A coupling is the size of eQVzz/h, for the isotope's tabulated quadrupole moment Q (Stone, IAEA, INDC(NDS)-0833, 2021). A site's number counts its element's sites in the structure's order.", "Spin–orbit coupling is left out, which can move the gradients at and beside Au. In our tests it moved some heavy elements' by next to nothing, and Bi's in Bi₂Se₃ by over half."], "caution": "Some of these results are doubtful; see the notes after them.", "structure": {"cell": {"a": 3.292, "c": 6.207}, "sites": [["Ti", "1a", 0, 0, 0], ["Ti", "1b", 0.5, 0.5, 0.2633], ["Ag", "1a", 0, 0, 0.504], ["Au", "1b", 0.5, 0.5, 0.7711]], "relaxed_in": "r²SCAN", "starting_structure": "a calculated one from the Open Quantum Materials Database"}, "values": {"sites": {"Ti1": {"Vzz_1e21_V_per_m2": 2.48, "asymmetry": 0.0, "isotope": "49Ti", "quadrupole_coupling_size_MHz": 14.8, "highest_NQR_line_MHz": 3.18}, "Ti2": {"Vzz_1e21_V_per_m2": 2.41, "asymmetry": 0.0, "isotope": "49Ti", "quadrupole_coupling_size_MHz": 14.4, "highest_NQR_line_MHz": 3.08}, "Ag": {"Vzz_1e21_V_per_m2": -5.85, "asymmetry": 0.0}, "Au": {"Vzz_1e21_V_per_m2": -20.9, "asymmetry": 0.0, "Vzz_axis": "along c", "isotope": "197Au", "quadrupole_coupling_size_MHz": 277, "highest_NQR_line_MHz": 138}}}, "ground_state": {"method": "r²SCAN", "program": "dft", "energy_above_hull_meV_per_atom": 54, "magnetic_order": "none"}, "notes_on_the_results": {"notes": ["By Löwdin's projections in the DFT code, Au's d orbitals hold 9.61 electrons, and dxy + dx²−y² − (dxz + dyz)/2 − dz² is +0.02, with z along the axis of Vzz. These counts move charge from anions to cations, so they compare only between sites with like neighbours, and to about 0.03 electron. A positive imbalance makes Vzz more positive, but uneven p orbitals, which aren't counted, often outweigh it.", "The gradient at Au is less sure than the known error says. Those of linear gold(I) were 11 to 38% too small, and those of square-planar gold(III) up to 1.9 mm/s off, most of all where the measured one is near zero.", "At Ti1, Ti2 and Ag, a coarser mesh of k-points may change the gradient by up to a quarter, or by 0.04 × 10²¹ V/m² where it is small."]}, "run_times": {"this_property": ["r²SCAN single point with electric field gradients (4 atoms, 14,976 k-points): 69 s on 4 vCPUs (Intel Xeon).", "r²SCAN single point with electric field gradients on a coarser k-mesh as a check (4 atoms, 5,832 k-points): 45 s on 4 vCPUs (Intel Xeon).", "r²SCAN single point (4 atoms, 3,150 k-points): 64 s on 4 vCPUs (Intel Xeon).", "Together these used 12 vCPU-minutes."]}}